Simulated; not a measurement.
{"formula": "Ba4Au3", "space_group": "C2/m", "property": "electric field gradients and quadrupole couplings", "method": {"name": "r²SCAN", "program": "dft", "known_error": "These runs use's own PAW data, which differ from the ground state's."}, "notes": ["The gradients are for atoms at rest. Vzz is the tensor's principal value of largest size. A coupling is the size of eQVzz/h, for the isotope's tabulated quadrupole moment Q (Stone, IAEA, INDC(NDS)-0833, 2021). A site's number counts its element's sites in the structure's order.", "Spin–orbit coupling is left out, which can move the gradients at and beside Au. In our tests it moved some heavy elements' by next to nothing, and Bi's in Bi₂Se₃ by over half."], "caution": "Some of these results are doubtful; see the notes after them.", "structure": {"cell": {"a": 17.268, "b": 4.778, "c": 8.174, "beta": 118.41}, "sites": [["Ba", "4i", 0.131, 0, 0.4592], ["Ba", "4i", 0.3729, 0, 0.0338], ["Au", "2a", 0, 0, 0], ["Au", "4i", 0.2534, 0, 0.2525]], "relaxed_in": "r²SCAN", "starting_structure": "a calculated one from the Alexandria database"}, "values": {"sites": {"Ba1": {"Vzz_1e21_V_per_m2": -3.92, "asymmetry": 0.43, "isotope": "137Ba", "quadrupole_coupling_size_MHz": 22.4, "highest_NQR_line_MHz": 11.5}, "Ba2": {"Vzz_1e21_V_per_m2": 4.24, "asymmetry": 0.15, "isotope": "137Ba", "quadrupole_coupling_size_MHz": 24.2, "highest_NQR_line_MHz": 12.1}, "Au1": {"Vzz_1e21_V_per_m2": 1.54, "asymmetry": 0.71, "Vzz_axis": "along b", "isotope": "197Au", "quadrupole_coupling_size_MHz": 20.3, "highest_NQR_line_MHz": 11.0}, "Au2": {"Vzz_1e21_V_per_m2": 1.4, "asymmetry": 0.37, "Vzz_axis": "at 72° to its shortest bond (to Ba)", "isotope": "197Au", "quadrupole_coupling_size_MHz": 18.5, "highest_NQR_line_MHz": 9.44}}}, "ground_state": {"method": "r²SCAN", "program": "dft", "energy_above_hull_meV_per_atom": 23, "magnetic_order": "none"}, "notes_on_the_results": {"notes": ["At Au1, a coarser mesh of k-points changes the gradient by 6%.", "By Löwdin's projections in the DFT code, Au1's d orbitals hold 9.73 electrons, and dxy + dx²−y² − (dxz + dyz)/2 − dz² is 0.00, with z along the axis of Vzz; Au2's d orbitals hold 9.71 electrons, and dxy + dx²−y² − (dxz + dyz)/2 − dz² is −0.01, with z along the axis of Vzz. These counts move charge from anions to cations, so they compare only between sites with like neighbours, and to about 0.03 electron. A positive imbalance makes Vzz more positive, but uneven p orbitals, which aren't counted, often outweigh it.", "The gradient at Au1 and Au2 is less sure than the known error says. Those of linear gold(I) were 11 to 38% too small, and those of square-planar gold(III) up to 1.9 mm/s off, most of all where the measured one is near zero.", "At Ba1 and Ba2, a coarser mesh of k-points may change the gradient by up to a quarter, or by 0.04 × 10²¹ V/m² where it is small."]}, "run_times": {"this_property": ["r²SCAN single point with electric field gradients (7 atoms, 1,536 k-points): 46 s on 16 vCPUs (Intel Xeon).", "r²SCAN single point with electric field gradients on a coarser k-mesh as a check (7 atoms, 648 k-points): 1.8 min on 4 vCPUs (Intel Xeon).", "r²SCAN single point (7 atoms, 288 k-points): 13 s on 16 vCPUs (AMD EPYC).", "Together these used 23 vCPU-minutes."]}}